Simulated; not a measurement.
{"formula": "Zn3In2Se6", "space_group": "R3", "property": "point defect", "of": {"defect": "Dy on In's site", "site": ["In", "3a", 0, 0, 0.1632]}, "method": {"name": "r²SCAN+rVV10 supercell at one k-point, searched from several starting structures in PBEsol, corrected for its size, and set against HSE06's band edges, with the 4f electrons of Dy held in the core, as many as Dy³⁺ has", "program": "VASP 6.6.1, with our DFT code for the band edges and the permittivity, and pydefect 0.10.1 for the correction", "known_error": "This sort of defect wasn't checked systematically, but donors' levels deeper than 0.1 eV were 0.4 eV from measured ones on average, and anion vacancies' 0.6 eV; any level at which the 4f shell of Dy gains or loses an electron is missing, and so is any charge that needs one; formation energies were 0.5 eV off for Schottky and Frenkel pairs, nearly all in halides, and a like calculation of neutral oxygen vacancies was 0.8 eV off."}, "notes": ["Charges from +2 to −2 were calculated, in a supercell of 55 atoms whose images lie 10.4 Å apart. There, at one mean-value k-point, away from Γ, VASP relaxed 17 defect structures with PBEsol, and then, with r²SCAN+rVV10, the best at each charge that the defect held. A relaxation stops, often at its first step in the second functional, once it is predicted to gain under 4 meV more in the first or 8 meV in the second, and that gain is counted. One that runs out of steps may have up to 50 meV left. The size correction (after Kumagai and Oba) uses a static permittivity of 9.7 to 11.1 by axis. Of two sites it is on the one that is lowest at a charge of 0, by 0.24 eV in PBEsol. Its other charges were started only there, and on another site its levels may differ.", "The 4f electrons of Dy are held in the core, so any band edge, level or trapping that they would bring is left out.", "An electron that might trap itself beside it wasn't sought. Only the nearest neighbours are listed, so longer bonds may be left out.", "The remaining notes are on the crystal's structure and ground state.", "The gap in r²SCAN+rVV10 is typically 20 to 30% too narrow, by our tests."], "caution": "Some of these results are doubtful; see the notes after them.", "values": {"host_band_gap_eV": 1.88, "stable_charges": [0], "transition_levels": [], "formation_energy_with_fermi_level_at_valence_band_top_eV": {"0": 1.17}, "formation_energy_with_fermi_level_in_mid_gap_eV": 1.17, "growth_for_these_energies": {"favours_the_defect": "most", "chemical_potentials_from_elements_at_0_K_eV": {"Dy": -4.17, "In": -0.42}, "in_equilibrium_with": ["the phases into which the crystal would decompose, in its place", "solid ZnSe from the Materials Project", "solid ZnIn₂Se₄ from the Materials Project", "solid Dy₂Se₃ from the Materials Project"]}}, "structure": {"cell": {"a": 6.956, "c": 19.848}, "sites": [["Zn", "9b", 0.0016, 0.3139, 0], ["In", "3a", 0, 0, 0.1632], ["In", "3a", 0, 0, 0.4964], ["Se", "3a", 0, 0, 0.2957], ["Se", "3a", 0, 0, 0.6279], ["Se", "3a", 0, 0, 0.9503], ["Se", "9b", 0.0363, 0.3699, 0.456]], "relaxed_in": "r²SCAN+rVV10", "starting_structure": "a calculated one, made by putting other elements into a structure from the Materials Project or the Crystallography Open Database and relaxing it with the learned potential PET-OMat"}, "ground_state": {"method": "r²SCAN+rVV10", "program": "our DFT code", "energy_above_hull_meV_per_atom": 19, "magnetic_order": "none"}, "notes_on_the_results": {"notes": ["Aligned by the mean electrostatic potential, HSE06's valence-band top lies 0.30 eV below r²SCAN+rVV10's, and its conduction-band bottom 0.20 eV above r²SCAN+rVV10's, whose gap is 1.38 eV with the supercell's settings. Unless it is said below, a deep level stays put while those edges move, so its depth changes by that edge's shift.", "The defect is neutral at every Fermi level, with no level in the gap.", "At a charge of 0, it has 5 Se at 2.73 to 3.02 Å, where In had 4 Se at 2.58 to 2.63 Å, and lies 0.7 Å off the site.", "These energies put the crystal 19 meV per atom above its competing phases of other formulas, which is within the functional's error, so it is taken as level with them, which narrows the chemical potentials' range or fixes them.", "With the Fermi level at the valence-band top, the formation energy is 6.15 eV at a charge of −2. By these runs that charge is never stable, and in a larger cell the defect may not keep it."]}, "run_times": {"this_property": ["Our DFT code, r²SCAN single point, 2 runs (11 atoms): 11 s (50 k-points) and 24 s (162 k-points) on 4 vCPUs (AMD EPYC).", "Our DFT code, r²SCAN single point with band energies, 4 runs (11 atoms): from 11 s (50 k-points, bands at 3 k-points) to 28 s (81 k-points, bands at 4 k-points) on 4 vCPUs, summing to 77 s.", "Our DFT code, HSE06 single point (11 atoms, 4×4×4 k-mesh): 53 s on 16 vCPUs (AMD EPYC).", "Our DFT code, r²SCAN DFPT Γ-point phonons, permittivity and Born charges with their ground state (11 atoms, 98 k-points, further k-points of its own for the field's response): 72 s on 16 vCPUs (AMD EPYC).", "pydefect, finite-size charge corrections, 15 runs: 2 to 4 s each on 4 vCPUs (AMD EPYC), summing to 43 s.", "Its runs, timed or not, include those on the perfect crystal, and any on an element, but not those behind its hull of competing phases."]}}